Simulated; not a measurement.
{"formula": "La2MnTiO6", "space_group": "P2_1/c", "property": "band gap", "method": {"name": "HSE06, without phonons or spin–orbit coupling", "program": "dft", "known_error": "In our tests on 44 magnetic insulators of 3d metals, HSE06 missed the measured gap, mostly an edge of absorption, by 0.7 eV on average, and was usually too wide."}, "notes": ["Whether the gap is direct is judged in the zone of the magnetic cell, which is twice as large as the crystal's primitive cell and folds its bands.", "Excitations within a partly filled d shell can absorb light far below this gap.", "The remaining notes are on the crystal's structure and ground state.", "r²SCAN+U can choose the wrong magnetic order, or give one to a crystal that really has none."], "values": {"band_gap_eV": 3.24, "gap_type": "indirect, but nearly direct", "least_direct_gap_eV": 3.26, "sizes_of_the_largest_moments_within_atomic_spheres_μB": {"Mn": 4.2}}, "structure": {"cell": {"a": 5.606, "b": 5.723, "c": 9.736, "beta": 125.04}, "sites": [["La", "4e", 0.259, 0.0447, 0.7492], ["Mn", "2a", 0, 0, 0], ["Ti", "2d", 0.5, 0, 0.5], ["O", "4e", 0.1718, 0.0281, 0.2621], ["O", "4e", 0.2644, 0.6944, 0.0457], ["O", "4e", 0.3576, 0.2181, 0.0502]], "relaxed_in": "r²SCAN+U (U = 1.7 eV on Mn and 1.4 eV on Ti)", "starting_structure": "a calculated one from the Materials Project"}, "ground_state": {"method": "r²SCAN+U", "program": "dft", "energy_above_hull_meV_per_atom": 0, "band_gap_eV": 2.23, "magnetic_order": "antiferromagnetic"}, "run_times": {"this_property": ["HSE06 single point with band energies (40 atoms, 18 k-points, bands at 8 k-points, spin-polarised): 87 s on 32 vCPUs (AMD EPYC)."]}}